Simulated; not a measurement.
{"step": "CH3C(N)NC(CH2)CH2* → CH2C(CH2)N* + CH3CN*", "face": "Cu(111)", "about": "Part of a network of reactions for the thermal atomic layer deposition of Cu on itself. The slab was cut from the crystal at rev-vdW-DF2's lattice (a = 3.608 Å), and is 6.2 Å thick, with its lowest 50% of atoms held. In rev-vdW-DF2's tests of this slab with Cl, CO and an adatom, a finer k-mesh than the energies' moved an energy of adsorption by up to 0.02 eV (1.4%), a wider cell (where the site was the same) by 0.03 eV (2.2%), and more held layers by 0.04 eV (3.0%), where the percentages are of those energies' mean size.", "method": "Plane-wave PAW DFT in our DFT code. rev-vdW-DF2 made the structures and vibrations, from starts that learned potentials proposed, and r²SCAN+rVV10, optB88-vdW and RPBE are single points on those structures. optB88-vdW is close kin to rev-vdW-DF2, so their agreement shows little, and RPBE has no dispersion, so it binds large fragments too weakly. A star marks what is adsorbed. Each fragment is alone in its cell on a clean face, where a film that grows is crowded and rough. Energies are electronic, with no zero-point energy unless they say so. The slab is Cu64, with its lowest 32 atoms held, in a cell of 0.90 nm² by 25 Å, with a dipole correction. Its k-mesh is 2×2 shifted for structures and 4×4 shifted for energies, which are extrapolated from a Gaussian smearing of 0.2 eV. Each energy had a search for lower electronic states. rev-vdW-DF2's also tested for a magnet, and the other methods have spin only where it found one. Wavenumbers are with the slab held still, so by the reduced mass the stretch of a bond to one of its atoms is too low, by up to about half where that atom is much the lighter. Reactants and products are each at their lowest found, and apart, from runs that aren't among those timed here. Atoms count as bonded within 1.22 times the sum of their covalent radii plus 0.1 Å, and hollows of different stacking aren't told apart.", "search": "The learned potential PET-MAD began 18 scans and 40 guesses with the bonds half made, and refined the lowest, which it also tried at 24 other places. Another learned potential climbed from 32 copies of the lowest tops. DFT tried 3 of the lowest paths, and a lower one may exist. Moves between sites and conformers are taken to be faster than the step. One calculator jumped between all these structures, which is the likely cause of any warning on its trajectory's energy.", "known_errors": ["Against 15 barriers of small molecules on Ru, Rh, Ir and NiAl, derived from measurements (three are those of functionals that match molecular beams, one of them RPBE), the mean absolute error was 0.41 eV (46% of the mean size) in rev-vdW-DF2, 0.50 (55%) in r²SCAN+rVV10, 0.35 (39%) in optB88-vdW and 0.16 (18%) in RPBE. On average rev-vdW-DF2 put the 7 from the gas 0.56 eV (77%) too low, the 5 splittings on the surface 0.29 eV (31%) too low and the 3 recombinations 0.28 eV (22%) too high. In rev-vdW-DF2, 29 differences between them of over 0.2 eV (0.87 on average) were 58% off, and 86% had the right sign. So rev-vdW-DF2 missed our pass mark (0.2 eV and 25%, with differences under 50% off and 85% right in sign). RPBE met it. Trends between faces are barely tested. No measured case had a halogen, a precursor or a large ligand, or was on Mo or a silicide.", "A random 162 steps were searched again on PET-MAD alone, about three times as hard and from another seed. In rev-vdW-DF2 its top was over 0.1 eV lower (about 14% of a typical barrier) in 24, and that much higher in 11. Only 10 of the lower ones were converged saddles that lead to the products, and those were at most 0.5 eV lower.", "As a test of the program alone, VASP made r²SCAN+rVV10 single points on the same structures for 1099 steps of smaller fragments without spin. Its barriers differed from our DFT code's by a mean 0.004 eV (0.6% of their mean size), and by at most 0.03."], "outcome": "The top is a saddle that was converged on DFT's forces, with a negative curvature along its mode. DFT relaxations from its two sides gave the structures before and after it. Those could stop at 0.05 eV/Å, so either may be a shelf and no true minimum.", "top_above_the_reactants_eV": {"rev-vdW-DF2": 1.28, "r²SCAN+rVV10": 1.25, "optB88-vdW": 1.26, "RPBE": 1.32, "range": "0.07 eV, 5% of their mean size (0.03 eV without RPBE)"}, "reaction_energy_eV": {"rev-vdW-DF2": 1.04, "r²SCAN+rVV10": 0.97, "optB88-vdW": 1.04, "RPBE": 0.88, "range": "0.16 eV, 16% of their mean size (0.07 eV without RPBE)", "signs": "agree"}, "rates": {"about": "By transition-state theory, at kT/h over the highest in free energy of the top and the two sides, with no tunnelling, diffusion or count of equivalent paths. Where two fragments meet, a constant is per site, and is to be multiplied by both coverages. The adsorbate's atoms vibrate harmonically on a rigid slab, with imaginary modes and those under 50 cm⁻¹ raised to that, which understates the entropy of what is loosely bound.", "°C": [200, 300, 400], "forward": {"rev-vdW-DF2_zero_point_change_to_the_top_eV": -0.08, "rev-vdW-DF2_prefactor_over_the_top_at_300_°C_per_s": "1.7e+13", "log10_rate_constant_per_s": {"rev-vdW-DF2": [0.4, 2.7, 4.4], "r²SCAN+rVV10": [0.7, 2.9, 4.5], "optB88-vdW": [0.6, 2.9, 4.5], "RPBE": [-0.1, 2.3, 4.0], "range": [0.8, 0.6, 0.5], "range_without_RPBE": [0.3, 0.2, 0.1]}}, "backward": {"rev-vdW-DF2_zero_point_change_to_the_top_eV": 0.0, "rev-vdW-DF2_prefactor_over_the_top_at_300_°C_per_s": "2.8e+11", "log10_rate_constant_per_s": {"rev-vdW-DF2": [8.9, 9.3, 9.6], "r²SCAN+rVV10": [8.4, 8.9, 9.3], "optB88-vdW": [9.0, 9.4, 9.7], "RPBE": [6.7, 7.5, 8.0], "range": [2.3, 1.9, 1.7], "range_without_RPBE": [0.6, 0.5, 0.4]}}}, "in_rev-vdW-DF2": {"apart": {"CH3C(N)NC(CH2)CH2*": "C to 1 Cu (×2); N to 3 Cu", "CH2C(CH2)N*": "C to 1 Cu (×3); N to 3 Cu", "CH3CN*": "N to 1 Cu"}, "along_the_path": {"before": {"eV_against_the_top_on_the_structures_mesh": -1.19, "parting_N8–C9_Å": 1.37, "bonded": "C to 1 Cu (×3); N to 1 Cu; N to 3 Cu"}, "top": {"eV_against_the_top_on_the_structures_mesh": 0.0, "parting_N8–C9_Å": 2.0, "bonded": "C to 1 Cu (×3); N to 2 Cu; N to 1 Cu"}, "after": {"eV_against_the_top_on_the_structures_mesh": -0.27, "parting_N8–C9_Å": 2.89, "bonded": "C to 1 Cu (×3); N to 3 Cu; N to 1 Cu"}}, "at_the_top": {"bonds_to_the_slab_Å": {"C1–Cu(s)": [2.16], "C4–Cu(s)": [2.12], "C5–Cu(s)": [2.08], "N8–Cu(s)": [1.96, 1.99], "N14–Cu(s)": [1.95]}, "own_bonds_Å": {"C1–C4": 1.43, "C4–C5": 1.47, "C4–N8": 1.38, "C9–C10": 1.47, "C9–N14": 1.19}, "bader_charge_e": -1.08, "bader_charges_e": {"C1": -0.18, "C4": 0.33, "C5": -0.19, "N8": -1.02, "C9": 0.94, "C10": 0.08, "N14": -1.26}, "work_function_eV": {"clean": 5.02, "with_it": 4.0}, "d_band_centre_of_the_bonded_atoms_when_clean_eV": -2.44, "largest_move_of_a_slab_atom_Å": 0.18, "wavenumbers_cm-1": "306i 42 92 97 111 173 192 216 254 258 325 345 414 466 470 546 638 660 725 799 872 874 920 964 996 1013 1017 1227 1253 1347 1400 1409 1414 1418 1973 2952 2973 3005 3017 3030 3052 3096", "structure_Å": "C1 0.00 0.00 2.09; H2 0.94 0.27 2.58; H3 -0.84 0.69 2.26; C4 -0.33 -1.38 1.92; C5 0.70 -2.42 2.09; H6 1.59 -2.12 2.66; H7 0.30 -3.39 2.40; N8 -1.58 -1.74 1.47; C9 -3.02 -2.43 2.68; C10 -2.48 -2.13 4.02; H11 -2.32 -1.05 4.12; H12 -1.51 -2.63 4.16; H13 -3.19 -2.47 4.78; N14 -3.93 -2.88 2.05; Cu(s) 0.07 -0.57 0.01; Cu(s) 1.24 -2.91 0.14; Cu(s) -2.58 -0.68 0.11; Cu(s) -1.39 -3.03 0.01; Cu(s) -3.99 -2.97 0.10"}}, "run_times": ["a search for a fragment's poses with the learned potential PET-MAD (78 atoms): 937 s on 16 vCPUs (Intel Xeon).", "a search for a step's saddles with the learned potential PET-MAD (78 atoms): 987 s on 16 vCPUs (Intel Xeon).", "rev-vdW-DF2 search for a saddle and its ends in our DFT code, with the learned potential PET-MAD choosing the steps, 2 runs (78 atoms): 514 to 1,688 s each on 16 vCPUs (AMD EPYC, Intel Xeon).", "rev-vdW-DF2 relaxation of a slab in our DFT code (64 atoms): 33 s on 16 vCPUs (AMD EPYC).", "rev-vdW-DF2 single point on a slab in our DFT code, with a search for lower electronic states, 3 runs (64 to 78 atoms): 22 to 346 s each on 16 vCPUs (AMD EPYC).", "r²SCAN+rVV10 single point on a slab in our DFT code, with a search for lower electronic states, 2 runs (64 to 78 atoms): 210 to 265 s each on 16 vCPUs (AMD EPYC, Intel Xeon).", "optB88-vdW single point on a slab in our DFT code, with a search for lower electronic states, 2 runs (64 to 78 atoms): 55 to 73 s each on 16 vCPUs (AMD EPYC, Intel Xeon).", "RPBE single point on a slab in our DFT code, with a search for lower electronic states, 2 runs (64 to 78 atoms): 50 to 57 s each on 16 vCPUs (AMD EPYC).", "searches for saddles and their ends with a learned potential, and not DFT (78 atoms): 24 s on one shared H100.", "rev-vdW-DF2 force constants of an adsorbate by finite differences in our DFT code, 3 runs (78 atoms): 438 to 625 s each on 16 vCPUs (Intel Xeon)."]}